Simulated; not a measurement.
{"formula": "La2Cu4ZnAl3", "space_group": "P-4m2", "property": "electric field gradients and quadrupole couplings", "method": {"name": "r²SCAN", "program": "dft", "known_error": "In our tests on 74 crystals, 83 quadrupole couplings of various elements lay typically 10% from the measured ones, and within 25% four times in five, though small ones can be far off."}, "caution": "Some of these results are doubtful; see the notes after them.", "values": {"sites": null}, "structure": {"cell": {"a": 4.365, "c": 9.763}, "sites": [["La", "2g", 0, 0.5, 0.2448], ["Cu", "1a", 0, 0, 0], ["Cu", "1b", 0.5, 0.5, 0], ["Cu", "2g", 0, 0.5, 0.6246], ["Zn", "1c", 0.5, 0.5, 0.5], ["Al", "1d", 0, 0, 0.5], ["Al", "2g", 0, 0.5, 0.8764]], "relaxed_in": "r²SCAN", "starting_structure": "a calculated one from the Alexandria database"}, "ground_state": {"method": "r²SCAN", "program": "dft", "energy_above_hull_meV_per_atom": 57, "magnetic_order": "none"}, "notes_on_the_results": {"notes": ["The gradients are for atoms at rest. Vzz is the tensor's principal value of largest size, in 10²¹ V/m², and η its asymmetry. C_Q is the size of eQVzz/h, for ⁶³Cu, which has spin 3/2 and Q = −220 mb (Stone, IAEA, INDC(NDS)-0833, 2021). A site's number counts its element's sites in the structure's order. None is given as a value, since a gradient at Cu didn't settle.", "At Cu1, Vzz = +0.185 along c and η = 0, so ⁶³Cu has C_Q = 0.986 MHz and its NQR line at 0.493 MHz. A coarser mesh of k-points changes it by 10%.", "The gradient at Cu2 didn't settle, since its Vzz of about −0.12 changes by 0.08 on a coarser mesh of k-points.", "At Cu3, Vzz = −1.59 at right angles to c and η = 0.85, so ⁶³Cu has C_Q = 8.44 MHz and its NQR line at 4.70 MHz.", "By Löwdin's projections, Cu1's d orbitals hold 9.71 electrons, and dxy + dx²−y² − (dxz + dyz)/2 − dz² is +0.01, with z along the axis of Vzz; Cu3's d orbitals hold 9.72 electrons, and dxy + dx²−y² − (dxz + dyz)/2 − dz² is +0.02, with z along the axis of Vzz. These counts move charge from anions to cations, so they compare only between sites with like neighbours, and to about 0.03 electron. A positive imbalance makes Vzz more positive, but uneven p orbitals, which aren't counted, often outweigh it.", "Vzz at other sites: La +5.97 (with η = 0.90, so of unsure sign), Zn +4.52, Al1 −0.45, Al2 +0.21.", "At another element's site that isn't called unsure, a coarser mesh of k-points may change the gradient by up to a quarter, or by 0.04 × 10²¹ V/m² where it is small."]}, "run_times": {"this_property": ["r²SCAN single point with electric field gradients (10 atoms, 2,028 k-points): 29 s on 16 vCPUs (AMD EPYC).", "r²SCAN single point with electric field gradients (10 atoms, 1,024 k-points): 69 s on 4 vCPUs (AMD EPYC).", "r²SCAN single point (10 atoms, 486 k-points): 45 s on 4 vCPUs (AMD EPYC).", "Together these used 15 vCPU-minutes."]}}